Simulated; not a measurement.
{"formula": "Y3PN5", "space_group": "I4/mcm", "property": "electric field gradients and quadrupole couplings", "method": {"name": "r²SCAN", "program": "dft", "known_error": "In our tests on 74 crystals, none a known magnet or with a U, 83 quadrupole couplings lay typically 10% from the measured ones, but small ones can be far off, and in four salts with nearly degenerate d orbitals Fe's Mössbauer splittings were mostly 1.6 to 3 times too large."}, "notes": ["The gradients are for atoms at rest. Vzz is the tensor's principal value of largest size. A coupling is the size of eQVzz/h, for the isotope's tabulated quadrupole moment Q (Stone, IAEA, INDC(NDS)-0833, 2021). A site's number counts its element's sites in the structure's order.", "The gradients are those of the magnetic state, whose order, uneven filling of the orbitals or slight distortion can give a site a gradient or an asymmetry that the structure's symmetry forbids. Where it makes a site's atoms differ, the largest is given. An NQR line leaves out the hyperfine field of that order, which would split it."], "caution": "Some of these results are doubtful; see the notes after them.", "values": {"sites": {"Y1": {"Vzz_1e21_V_per_m2": -4.27, "asymmetry": 0.0}, "Y2": {"Vzz_1e21_V_per_m2": -5.06, "asymmetry": 0.76}, "P": {"Vzz_1e21_V_per_m2": -1.4, "asymmetry": 0.0}, "N1": {"Vzz_1e21_V_per_m2": 0.3, "asymmetry": 0.0, "Vzz_axis": "along c (towards a neighbouring Y)", "isotope": "14N", "quadrupole_coupling_size_MHz": 0.151, "highest_NQR_line_MHz": 0.113}, "N2": {"Vzz_1e21_V_per_m2": -1.02, "asymmetry": 0.39, "Vzz_axis": "at 83° to its shortest bond (to P)", "isotope": "14N", "quadrupole_coupling_size_MHz": 0.506, "highest_NQR_line_MHz": 0.429}}}, "structure": {"cell": {"a": 6.454, "c": 10.536}, "sites": [["Y", "4a", 0, 0, 0.25], ["Y", "8h", 0.1796, 0.6796, 0], ["P", "4b", 0, 0.5, 0.25], ["N", "4c", 0, 0, 0], ["N", "16l", 0.1389, 0.6389, 0.348]], "relaxed_in": "r²SCAN", "starting_structure": "a calculated one from the Alexandria database"}, "ground_state": {"method": "r²SCAN", "program": "dft", "energy_above_hull_meV_per_atom": 139, "magnetic_order": "ferromagnetic"}, "notes_on_the_results": {"notes": ["At N1, a coarser mesh of k-points changes the gradient by 18%.", "By Löwdin's projections, N1's p orbital along the axis of Vzz holds 1.41 electrons, and the two across it 1.37 each on average; N2's p orbital along the axis of Vzz holds 1.49 electrons, and the two across it 1.43 each on average. These counts move charge from anions to cations, so they compare only between sites with like neighbours, and to about 0.03 electron. In our tests an imbalance of under 0.2 electron followed the gradient poorly.", "At Y1, Y2 and P, a coarser mesh of k-points may change the gradient by up to a quarter, or by 0.04 × 10²¹ V/m² where it is small.", "The remaining notes are on the crystal's structure and ground state.", "DFT often gives a metal weak moments that the real one lacks, so this one's may not be real."]}, "run_times": {"this_property": ["r²SCAN single point with electric field gradients, 2 runs (18 atoms, spin-polarised): 19 s (432 k-points) and 24 s (800 k-points) on 16 vCPUs (AMD EPYC).", "r²SCAN single point (18 atoms, 432 k-points, spin-polarised): 25 s on 16 vCPUs (AMD EPYC).", "Together these used 18 vCPU-minutes."]}}